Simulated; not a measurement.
{"formula": "CoTi4S8", "space_group": "C2/m", "property": "electric field gradients and quadrupole couplings", "method": {"name": "r²SCAN", "program": "dft", "known_error": "In our tests on 74 crystals, none a known magnet or with a U, 83 quadrupole couplings lay typically 10% from the measured ones, but small ones can be far off, and in four salts with nearly degenerate d orbitals Fe's Mössbauer splittings were mostly 1.6 to 3 times too large."}, "notes": ["The gradients are for atoms at rest. Vzz is the tensor's principal value of largest size. A coupling is the size of eQVzz/h, for the isotope's tabulated quadrupole moment Q (Stone, IAEA, INDC(NDS)-0833, 2021). A site's number counts its element's sites in the structure's order.", "The gradients are those of the magnetic state, whose order, uneven filling of the orbitals or slight distortion can give a site a gradient or an asymmetry that the structure's symmetry forbids. Where it makes a site's atoms differ, the largest is given. An NQR line leaves out the hyperfine field of that order, which would split it.", "The remaining notes are on the crystal's structure and ground state.", "Without a U, r²SCAN can turn an insulating sulfide or selenide with moments into a metal, as r²SCAN did GaV₄S₈ in our tests, though most such metals had no gap in HSE06 either.", "r²SCAN can give a metal moments that are too large, or that the real one lacks, and can choose the wrong order."], "caution": "The crystal's structure or ground state is in some doubt; see the notes after the results.", "structure": {"cell": {"a": 11.38, "b": 6.829, "c": 8.179, "beta": 133.77}, "sites": [["Co", "2a", 0, 0, 0], ["Ti", "4h", 0, 0.258, 0.5], ["Ti", "4i", 0.2565, 0, 0.0051], ["S", "4i", 0.0359, 0, 0.329], ["S", "4i", 0.4562, 0, 0.666], ["S", "8j", 0.2067, 0.2465, 0.1669]], "relaxed_in": "r²SCAN", "starting_structure": "a calculated one from the Materials Project"}, "values": {"sites": {"Co": {"Vzz_1e21_V_per_m2": 2.35, "asymmetry": 0.18, "Vzz_axis": "along a", "isotope": "59Co", "quadrupole_coupling_size_MHz": 23.9, "highest_NQR_line_MHz": 5.1}, "Ti1": {"Vzz_1e21_V_per_m2": -2.11, "asymmetry": 0.36, "isotope": "49Ti", "quadrupole_coupling_size_MHz": 12.6, "highest_NQR_line_MHz": 2.66}, "Ti2": {"Vzz_1e21_V_per_m2": -2.78, "asymmetry": 0.16, "isotope": "49Ti", "quadrupole_coupling_size_MHz": 16.6, "highest_NQR_line_MHz": 3.55}, "S1": {"Vzz_1e21_V_per_m2": 2.73, "asymmetry": 0.16, "isotope": "33S", "quadrupole_coupling_size_MHz": 4.58, "highest_NQR_line_MHz": 2.3}, "S2": {"Vzz_1e21_V_per_m2": -1.24, "asymmetry": 0.04, "isotope": "33S", "quadrupole_coupling_size_MHz": 2.08, "highest_NQR_line_MHz": 1.04}, "S3": {"Vzz_1e21_V_per_m2": 2.59, "asymmetry": 0.22, "isotope": "33S", "quadrupole_coupling_size_MHz": 4.34, "highest_NQR_line_MHz": 2.19}}}, "ground_state": {"method": "r²SCAN", "program": "dft", "energy_above_hull_meV_per_atom": 0, "magnetic_order": "ferromagnetic", "kind_of_order_is_decided_in_this_method": false}, "notes_on_the_results": {"notes": ["By Löwdin's projections, Co's d orbitals hold 7.71 electrons, and dxy + dx²−y² − (dxz + dyz)/2 − dz² is +0.10, with z along the axis of Vzz. These counts move charge from anions to cations, so they compare only between sites with like neighbours, and to about 0.03 electron. A positive imbalance makes Vzz more positive, but uneven p orbitals, which aren't counted, often outweigh it.", "At Ti1, Ti2, S1, S2 and S3, a coarser mesh of k-points may change the gradient by up to a quarter, or by 0.04 × 10²¹ V/m² where it is small.", "The remaining notes are on the crystal's structure and ground state.", "The magnetic order is undecided, since the lowest states are too close to rank with confidence."]}, "run_times": {"this_property": ["r²SCAN single point with electric field gradients, 2 runs (13 atoms, spin-polarised): 69 s (360 k-points) and 2.5 min (864 k-points) on 16 vCPUs.", "r²SCAN single point (13 atoms, 8×8×8 k-mesh, spin-polarised): 45 s on 16 vCPUs (AMD EPYC).", "Together these used 70 vCPU-minutes."]}}